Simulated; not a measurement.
{"formula": "ErPO4", "space_group": "I4_1/amd", "property": "relaxed structure and ground state", "method": {"name": "PBE", "program": "our DFT code", "in_general": "The crystal is relaxed with density functional theory in our DFT code, a plane-wave PAW code, using PBE, a GGA functional, with spin. DFT starts from a learned potential's guess (PET-MAD or PET-OMat) where that lies near the starting structure, and from the starting structure too where the guess goes far. A few collinear magnetic orders are tried wherever a moment survives, and the relaxation keeps the starting symmetry unless such an order lowers it. All this is at 0 K, for perfectly ordered crystals, without zero-point energy, spin–orbit coupling, a Hubbard U or long-range dispersion forces.", "caveats": ["Holding 4f in the core can leave false steps in formation energy against La and Lu, which keep it in the valence. We haven't measured them in PBE. A frozen 4f shell overstates the lanthanides' contraction. In our r²SCAN tests against measured cells, insulators' volumes were typically 2% too large with Pr or Nd and 1 to 2% too small with Dy to Tm, against 0.5% too large with Y, La or Lu.", "Our PAW files hold the 4f electrons of Er in the core, as those of a trivalent ion, so its 4f moments and levels are left out unless a method treats that shell by name."]}, "notes": ["Er is calculated as trivalent, with its 4f electrons held in the core, so their moment and levels are left out. Its PAW file is pslibrary's, regenerated by Quantum ESPRESSO 7.5's atomic code with an added f projector that was set by agreement with VASP.", "Holding 4f in the core can leave false steps in formation energy against La and Lu, which keep it in the valence. We haven't measured them in PBE. A frozen 4f shell overstates the lanthanides' contraction. In our r²SCAN tests against measured cells, insulators' volumes were typically 2% too large with Pr or Nd and 1 to 2% too small with Dy to Tm, against 0.5% too large with Y, La or Lu."], "structure": {"origin_choice": 2, "cell": {"a": 6.918, "c": 6.013}, "sites": [["Er", "4a", 0, 0.75, 0.125], ["P", "4b", 0, 0.25, 0.375], ["O", "16h", 0, 0.0748, 0.2128]], "relaxed_in": "PBE", "starting_structure": "a measured one from the Crystallography Open Database", "before_relaxation": {"space_group": "I4_1/amd", "origin_choice": 2, "cell": {"a": 6.851, "c": 5.997}, "sites": [["Er", "4a", 0, 0.75, 0.125], ["P", "4b", 0, 0.25, 0.375], ["O", "16h", 0, 0.0743, 0.216]]}}, "values": {"volume_Å3_per_atom": 11.99, "density_g_per_cm3": 6.05, "formation_energy_eV_per_atom": -3.029, "band_gap_eV": 5.93, "least_direct_gap_eV": 5.93, "magnetic_order_without_4f_moments": "none"}, "measured": ["Measured at an unlisted temperature: a = 6.851 Å and c = 5.997 Å (Ni et al., American Mineralogist 80, 21, 1995; COD 9001658). The relaxed volume is 2.2% larger. In the measured cell, the relaxed fractional coordinates put every atom within 0.02 Å of its measured place."], "notes_on_the_results": {"notes": ["Relaxed ErPO₄: space group I4_1/amd, 12 atoms in the primitive cell, 11.99 Å³ per atom, 6.05 g/cm³", "Neighbours: Er has 8 O (4 at 2.31 and 4 at 2.37 Å) [distorted ErO₈ triangular dodecahedron]. P has 4 O at 1.56 Å. O has 1 P at 1.56 Å and 2 Er at 2.31 and 2.37 Å. The shortest Er–Er distance is 3.77 Å.", "Formation energy: −3.029 eV per atom, from hcp Er (space group P6_3/mmc), black P (space group Cmce; measured enthalpies usually start from red P or else from white P, which lies higher) and O₂ molecules.", "Magnetism: no moments survive from a start with parallel spins. Er's 4f moment is left out, since its 4f electrons are held in the core.", "Band gap (PBE): 5.93 eV, direct, at Γ."]}, "run_times": {"this_calculation": ["Our DFT code, PBE single point, 2 runs (12 atoms): 4 s (256 k-points) and 7 s (4×4×4 k-mesh, spin-polarised) on 4 vCPUs (Intel Xeon).", "Our DFT code, PBE relaxation (12 atoms, 4×4×4 k-mesh, 7 steps): 15 s on 4 vCPUs (Intel Xeon).", "Our DFT code, PBE single point with band energies, 3 runs (12 atoms, 4×4×4 k-mesh): from 4 s (bands at 9 k-points) to 9 s (bands at 60 k-points) on 4 vCPUs (Intel Xeon), summing to 17 s.", "Together these used 2.9 vCPU-minutes."]}}